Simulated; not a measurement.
{"formula": "CaAu2Zn4", "space_group": "P4_2/mnm", "property": "relaxed structure and formation energy", "method": {"name": "r²SCAN", "program": "our DFT code", "known_error": "On alloys and other crystals with few anions or none in our tests, it missed measured formation enthalpies by 0.05 eV per atom and volumes by 1.5% on average. Its competing phases and elements may have used any of our builds. Put on one zero, their energies agreed within 0.13 meV per atom in nine of ten, but about one magnetic run in fifty ended in another state."}, "notes": ["A learned potential took the relaxation's first steps, and DFT finished it. No distortion of lower symmetry was looked for, except any that an order of spins or orbitals brings, so the crystal may be unstable against one.", "The values with spin–orbit coupling rest on a further run, with no atom moved. All the others leave it out. In our tests on six compounds, our DFT code and VASP differed by 0.01 eV per atom on average in the coupling's effect on the formation energy.", "The hull is built from a list of measured and predicted phases of these elements, in the same method. Most of those were relaxed by a learned potential and then loosely by DFT, which in a few left the potential's cell as it was.", "In our tests the cohesive energies of 22 transition metals missed by 0.4 eV per atom on average, and a compound carries its elements' errors in proportion.", "The states at the Fermi level are averaged over about 0.1 eV.", "The formation energy is relative to fcc Ca, fcc Au and hcp Zn.", "Our list of phases has no other structure of this formula, so none was compared."], "values": {"formation_energy_eV_per_atom": -0.439, "energy_above_hull_meV_per_atom": 0, "cohesive_energy_eV_per_atom": 2.56, "band_gap_eV": 0.0, "states_at_fermi_level_per_eV_per_atom": 0.3, "unenhanced_sommerfeld_coefficient_mJ_per_K2_per_mol_of_atoms": 0.71, "density_g_per_cm3": 9.27, "volume_Å3_per_atom": 17.81, "magnetic_order": "none", "formation_energy_with_spin_orbit_eV_per_atom": -0.452, "band_gap_with_spin_orbit_eV": 0.0, "states_at_fermi_level_with_spin_orbit_per_eV_per_atom": 0.3, "dimensions_of_bonding": 3, "is_polar": false, "nearest_neighbours_Å": {"Au–Zn": 2.6, "Ca–Au": 3.09}, "neighbours": {"Ca": "6 Au (2 at 3.09 and 4 at 3.15 Å) and 12 Zn (4 at 3.25 and 8 at 3.54 Å)", "Au": "6 Zn (2 at 2.60 and 4 at 2.64 Å) and 3 Ca (1 at 3.09 and 2 at 3.15 Å)", "Zn": "3 Au (1 at 2.60 and 2 at 2.64 Å), 6 Zn (1 at 2.66, 1 at 2.77 and 4 at 2.86 Å) and 3 Ca (1 at 3.25 and 2 at 3.54 Å) [1 more Au at 3.40 Å]"}, "lowest_mixture_of_other_formulas": [{"formula": "CaAu2Zn3", "space_group": "P6/mmm", "share_of_atoms": 0.714, "formation_energy_eV_per_atom": -0.478, "structure_is_from": "Alexandria"}, {"formula": "CaAu2Zn9", "space_group": "I4_1/amd", "share_of_atoms": 0.286, "formation_energy_eV_per_atom": -0.28, "structure_is_from": "Alexandria"}], "energy_above_that_mixture_meV_per_atom": -17}, "structure": {"cell": {"a": 7.61, "c": 4.304}, "sites": [["Ca", "2a", 0, 0, 0], ["Au", "4f", 0.2868, 0.2868, 0], ["Zn", "8i", 0.1445, 0.5979, 0]], "relaxed_in": "r²SCAN", "before_relaxation": {"source": "a calculated one from the Alexandria database", "space_group": "P4_2/mnm", "cell": {"a": 7.773, "c": 4.3}, "sites": [["Ca", "2a", 0, 0, 0], ["Au", "4f", 0.2893, 0.2893, 0], ["Zn", "8i", 0.1445, 0.5968, 0]]}}, "notes_on_the_results": {"notes": ["The relaxed crystal is itself among the listed phases, one from Alexandria.", "No lower state came from starting with parallel spins."]}, "run_times": {"relaxation_and_ground_state": ["The learned potential PET-MAD, first guess at the structure, which DFT may not use (14 atoms): 11 s on 4 vCPUs (Intel Xeon).", "Our DFT code, r²SCAN single point, 5 runs (14 atoms): from 11 s (128 k-points, light settings) to 23 s (350 k-points) on 4 vCPUs (AMD EPYC), summing to 84 s.", "Our DFT code, r²SCAN relaxation, 2 runs (14 atoms): 11 s (160 k-points, 5 steps) and 13 s (350 k-points, 4 steps) on 16 vCPUs (AMD EPYC).", "Our DFT code, r²SCAN single point with band energies (14 atoms, 225 k-points, bands at 109 k-points): 14 s on 16 vCPUs (AMD EPYC).", "Our DFT code, r²SCAN single point with density of states (14 atoms, 108 k-points, 864-point k-mesh for the density of states): 13 s on 16 vCPUs (AMD EPYC).", "Our DFT code, r²SCAN+SOC single point with density of states (14 atoms, 108 k-points, 864-point k-mesh for the density of states): 38 s on 16 vCPUs (AMD EPYC).", "Together these used 30 vCPU-minutes."]}}